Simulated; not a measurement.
{"formula": "Sc2IrPd3Si4", "space_group": "P-4m2", "property": "optical response and colour of a metal", "method": {"name": "r²SCAN", "program": "dft", "known_error": "In our tests on 21 metals, its reflectance near 633 nm missed the measured one by 4 percentage points in the median, but by 19 to 28 in copper, TiN and AuAl₂, and in an earlier test by 38 in VN."}, "notes": ["The spectrum is that of independent particles, without local fields or spin–orbit coupling. The free electrons' damping isn't calculated, but taken as 0.1 eV. The transitions between bands are smeared by 0.1 eV, and their lifetimes, which would smooth peaks and dips, are left out.", "A reflectance is a flat surface's at normal incidence, and the colour is that of its mirror reflection in daylight. They and ε are means over polarisations. The film is free-standing and has that mean ε, and the sunlight is AM1.5G. The sphere is far smaller than the wavelength, and a value for a range is a mean over photon energy.", "The lowest plasmon is taken as the first energy at which ε₁ rises through zero with an ε₂ under 2, or under 5 if that zero is sharp. The strongest peak of energy loss can lie far higher. Over 8 eV ε₁ often grazes zero, so the plasmon can be many eV wide, and another zero could have counted. Its energy hasn't been tested against measurement."], "values": {"unscreened_plasma_energy_of_free_electrons_eV": 4.43, "least_unscreened_plasma_energy_over_polarisations_eV": 4.37, "polarisation_of_plasmon_and_onset": "none, as they are those of the mean ε", "lowest_plasmon_eV": 18.82, "interband_onset_eV": null, "reflectance_percent": {"450 nm": 49, "550 nm": 51, "633 nm": 51, "650 nm": 51}, "permittivity_at_633_nm": {"ε1": 3.8, "ε2": 20}, "interband_ε2": {"0.5 eV": 24, "0.75 eV": 19, "1 eV": 21, "1.25 eV": 21, "1.5 eV": 21, "2 eV": 20, "3 eV": 14, "5 eV": 7.2}, "colour_CIELAB": {"L*": 77, "a*": 0, "b*": 2, "C*": 2}, "sunlight_absorbed_by_an_opaque_piece_percent": 45, "daylight_through_a_10_nm_film_percent": 24, "width_of_hyperbolic_range_eV": 0.0, "absorption_of_a_small_sphere_in_water_um2_per_um3": {"400 to 700 nm": 15, "700 to 1350 nm": 6.4}, "mean_interband_ε2_from_800_to_2500_nm": 21}, "structure": {"cell": {"a": 3.912, "c": 10.401}, "sites": [["Sc", "2g", 0, 0.5, 0.241], ["Pd", "1a", 0, 0, 0], ["Pd", "2g", 0, 0.5, 0.6388], ["Ir", "1b", 0.5, 0.5, 0], ["Si", "1c", 0.5, 0.5, 0.5], ["Si", "1d", 0, 0, 0.5], ["Si", "2g", 0, 0.5, 0.8637]], "relaxed_in": "r²SCAN", "starting_structure": "a guess, made by putting other elements into a known structure and scaling its cell"}, "ground_state": {"method": "r²SCAN", "program": "dft", "energy_above_hull_meV_per_atom": 75, "magnetic_order": "none"}, "notes_on_the_results": {"notes": ["The free electrons' plasma energy is 4.43 eV (4.4 across c and 4.6 along c). The mean ε₁ first rises through zero at 1.13 eV, but with an ε₂ of 22 that is too damped to count as a plasmon. The lowest zero that is sharp, or has little loss, is the plasmon at 18.82 eV.", "The mean ε₂ of the transitions between bands is already over 1 at 0.3 eV, the lowest energy that is looked at, so no onset is given. A clear window, in which it stays under 1 just above the plasmon, is looked for only where the plasmon lies under 5 eV.", "At 633 nm, by axis, ε is 5.8 + 22i across c and −0.14 + 16i along c.", "The absorption of a small sphere of it in water has no strong, clear peak between 0.5 and 5 eV, but rises to 62 μm² per μm³ by 5 eV. The sphere's plasmon needs ε₁ near −3.5 and a small ε₂.", "From 4.70 eV to 5.55 eV, ε₁ is negative for one polarisation and positive for another, and that is the widest of several such stretches. But to count as hyperbolic it has to be larger in size than ε₂ in both, and no such range is 0.05 eV wide. Within that stretch it comes nearest at 4.92 eV, where ε is 0.74 + 7.2i across c and −2.7 + 7.5i along c."]}, "run_times": {"this_property": ["r²SCAN single point with independent-particle optics (10 atoms, 384 k-points, 192-point k-mesh for the optics, 135 bands, k·p interpolation between the k-points): 70 s on 4 vCPUs (AMD EPYC)."]}}